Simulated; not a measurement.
{"formula": "Si2TeSe3", "space_group": "Cm", "property": "Seebeck coefficient against doping and temperature", "of": {"carriers": "holes"}, "method": {"name": "Boltzmann equation at a constant relaxation time, on HSE06's bands with spin–orbit coupling, as our own script fitted them to its levels and r²SCAN's", "program": "The DFT code and BoltzTraP2 26.3.1"}, "notes": ["BoltzTraP2 interpolated the bands from 241 k-points that symmetry leaves distinct, and misses further points near the edges by about 1 meV.", "Each mass is that of one parabolic band with as many holes and the same conductivity or Seebeck coefficient.", "The values without an axis are for grains of all orientations side by side. In so low a symmetry the axes are the conductivity's principal ones, which are found anew at each doping and temperature.", "While one sign of carrier conducts, the coefficient depends on how the relaxation time changes with energy, and not on its length. The second set of values has scattering in proportion to the density of states, which in doped crystals missed measurements by more, nearly always falling short, and sometimes had the wrong sign.", "The highest power factor is sought among the dopings of 10¹⁷ to 10²¹ per cm³ that give the coefficient the carriers' own sign, and leave the Fermi level within 0.5 eV of the gap.", "Doping only moves the Fermi level in the static crystal's bands, which is crude at 10²¹ per cm³. Phonon drag and polarons are left out, and whether the crystal can be so doped or so heated isn't calculated.", "The remaining notes are on the crystal's structure and ground state.", "The gap in r²SCAN+rVV10 is typically 20 to 30% too narrow, by our tests."], "caution": "Some of these results are doubtful; see the notes after them.", "structure": {"cell": {"a": 11.356, "b": 5.985, "c": 6.254, "beta": 122.02}, "sites": [["Si", "4b", 0, 0.2455, 0], ["Te", "2a", 0.3642, 0, 0.6309], ["Se", "2a", 0.1269, 0, 0.9208], ["Se", "2a", 0.6197, 0, 0.3191], ["Se", "2a", 0.88, 0, 0.0957]], "relaxed_in": "r²SCAN+rVV10", "starting_structure": "a calculated one from the Open Quantum Materials Database"}, "values": {"net_doping_per_cm3": [1e+18, 1e+19, 1e+20, 1e+21], "seebeck_coefficient_microvolt_per_K": {"300 K": [615, 418, 227, 72], "600 K": [700, 501, 305, 120], "900 K": [738, 540, 342, 148]}, "seebeck_coefficient_with_scattering_by_density_of_states_microvolt_per_K": {"300 K": [551, 354, 173, 48], "600 K": [649, 451, 257, 85], "900 K": [696, 498, 300, 111]}, "seebeck_coefficient_by_axis_microvolt_per_K": {"best conducting": {"300 K": [615, 418, 226, 64], "600 K": [693, 495, 298, 124], "900 K": [732, 534, 336, 150]}, "second": {"300 K": [623, 426, 235, 78], "600 K": [707, 508, 312, 113], "900 K": [742, 544, 346, 142]}, "third": {"300 K": [597, 400, 212, 80], "600 K": [699, 501, 306, 132], "900 K": [746, 548, 351, 160]}}, "conductivity_over_relaxation_time_1e18_per_ohm_m_s": {"300 K": [0.019, 0.19, 1.8, 16], "600 K": [0.016, 0.16, 1.6, 14], "900 K": [0.014, 0.14, 1.4, 12]}, "conductivity_over_relaxation_time_by_axis_1e18_per_ohm_m_s": {"best conducting": {"300 K": [0.026, 0.26, 2.5, 21], "600 K": [0.022, 0.22, 2.2, 18], "900 K": [0.018, 0.18, 1.8, 16]}, "second": {"300 K": [0.022, 0.22, 2.1, 20], "600 K": [0.02, 0.2, 2.0, 18], "900 K": [0.018, 0.18, 1.7, 15]}, "third": {"300 K": [0.0086, 0.085, 0.8, 6.2], "600 K": [0.0069, 0.069, 0.67, 6.0], "900 K": [0.006, 0.06, 0.59, 5.4]}}, "fermi_level_below_the_valence_band_top_eV": {"300 K": [-0.12, -0.06, 0.01, 0.13], "600 K": [-0.3, -0.18, -0.05, 0.11], "900 K": [-0.5, -0.32, -0.14, 0.08]}, "conductivity_mass_in_electron_masses": {"300 K": [1.5, 1.5, 1.5, 1.8], "600 K": [1.7, 1.7, 1.8, 2.0], "900 K": [2.0, 2.0, 2.1, 2.3]}, "seebeck_mass_in_electron_masses": {"300 K": [2.6, 2.6, 2.6, 2.5], "600 K": [2.5, 2.5, 2.5, 2.3], "900 K": [2.2, 2.2, 2.2, 2.0]}, "highest_power_factor_over_relaxation_time_1e10_W_per_m_K2_s": {"300 K": 11, "600 K": 23, "900 K": 28}, "doping_at_that_power_factor_per_cm3": {"300 K": 3e+20, "600 K": 5e+20, "900 K": 7e+20}, "seebeck_coefficient_at_that_power_factor_microvolt_per_K": {"300 K": 145, "600 K": 167, "900 K": 183}, "gap_of_these_bands_eV": 2.05}, "ground_state": {"method": "r²SCAN+rVV10", "program": "dft", "energy_above_hull_meV_per_atom": 31, "magnetic_order": "none"}, "notes_on_the_results": {"notes": ["The bands are r²SCAN's, corrected by a fit to HSE06's own levels at 57 k-points. Near the edges the fit misses a point that is left out of it by about 1 meV, on average.", "The bands have a gap of 2.05 eV, against a gap of 1.53 eV in r²SCAN with spin–orbit coupling.", "Within 0.3 eV of their top, the valence bands have maxima at a point near k = (0.57, 0, −0.62) (2 valleys) and at Γ (one valley, 0.20 eV lower). Here k is in the reciprocal axes of the conventional cell. Valleys with a barrier of under 15 meV between them count as one."], "on_the_method": {"known_error": "In our only tests with gaps over 1 eV in r²SCAN, on three oxides and TiCoSb, whose gaps reach 2.2 eV, it fell short of all 14 measured coefficients, typically by a third."}}, "run_times": {"this_property": ["r²SCAN single point, 2 runs (6 atoms): 9 s (48 k-points) and 19 s (240 k-points) on 4 vCPUs (AMD EPYC).", "r²SCAN single point with band energies, 2 runs (6 atoms, 48 k-points): 10 s (bands at 15 k-points) and 22 s (bands at 116 k-points) on 4 vCPUs (AMD EPYC).", "r²SCAN+SOC single point with band energies, 4 runs (6 atoms, 48 k-points): from 14 s (bands at 21 k-points) to 56 s (bands at 69 k-points) on 16 vCPUs (AMD EPYC), summing to 2.0 min.", "r²SCAN+SOC single point with band energies, 2 runs (6 atoms, 48 k-points, bands at 12 k-points): 25 to 27 s each on 4 vCPUs (AMD EPYC).", "Gaussian-process model of a hybrid's correction to the bands, 3 runs: 1 to 2 s each on 4 vCPUs (AMD EPYC), summing to 5 s.", "HSE06+SOC single point with band energies, 2 runs (6 atoms, 30 k-points, light settings): 2.3 min (bands at 20 k-points) and 3.4 min (bands at 25 k-points) on 16 vCPUs.", "BoltzTraP2, band interpolation and Boltzmann transport (6 atoms, 12 bands, 241 irreducible k-points): 10 s on 4 vCPUs (AMD EPYC).", "BoltzTraP2, band interpolation and search for valleys (6 atoms, 12 bands, 241 irreducible k-points): 6 s on 4 vCPUs (AMD EPYC).", "Together these used 2.2 vCPU-hours."]}}